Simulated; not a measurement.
{"formula": "BiCdO2Cl", "space_group": "P2_1/m", "property": "an insulator's quasiparticle gap, as photoemission measures it", "method": {"name": "G₀W₀, starting from the crystal as relaxed in r²SCAN+rVV10", "program": "dft", "settings": {"start": "PBE"}, "as_run": ["G₀W₀ from PBE, by the DFT code, on the structure that r²SCAN+rVV10 relaxed in the DFT code, with the screening's full dependence on frequency and without spin–orbit coupling or phonons."], "by_quantity": ["band gap, least direct gap: G₀W₀ from PBE"], "in_general": "One step of many-body perturbation theory corrects a starting functional's band edges for screened exchange and correlation. Excitons, phonons and spin–orbit coupling, which usually lower absorption edges, are left out. Started from r²SCAN it averaged 0.1 eV above 24 simple solids' measured gaps, and started from HSE06 0.3, scattering by 0.2. From r²SCAN, shallow filled d levels left gaps too narrow, by 1.4 eV in CuCl and 0.5 in ZnO, probably partly because our basis is incomplete. The DFT code calculates the quasiparticle levels. Our own scripts extrapolate them in plane waves and k-points, interpolate the corrections onto the crystal's denser bands, and for heavy atoms may estimate spin–orbit coupling from its effect in r²SCAN.", "caveats": ["One step of GW depends on its start. From PBE it usually leaves gaps too narrow, most with shallow filled d levels, or where it more than doubles PBE's gap."]}, "notes": ["G₀W₀ from PBE, by the DFT code, on the structure that r²SCAN+rVV10 relaxed in the DFT code, with the screening's full dependence on frequency and without spin–orbit coupling or phonons."], "caution": "Some of these results are doubtful; see the notes after them.", "structure": {"cell": {"a": 6.035, "b": 4.132, "c": 7.586, "beta": 101.66}, "sites": [["Bi", "2e", 0.193, 0.25, 0.406], ["Cd", "2e", 0.1616, 0.25, 0.9083], ["O", "2e", 0.956, 0.25, 0.5921], ["O", "2e", 0.9876, 0.25, 0.1467], ["Cl", "2e", 0.5448, 0.25, 0.8171]], "relaxed_in": "r²SCAN+rVV10", "starting_structure": "a measured one from the Crystallography Open Database"}, "values": {"band_gap_by_G₀W₀_from_PBE_in_eV": 4.36, "least_direct_gap_by_G₀W₀_from_PBE_in_eV": 4.44, "excess_of_the_least_direct_gap_over_the_band_gap_by_G₀W₀_from_PBE_in_eV": 0.08}, "notes_on_the_results": {"notes": ["Band gap by G₀W₀: 4.36 eV, indirect, from a point near k = (0.15, 0, 0.25) to the zone-boundary point k = (0, 0, 0.5). At their nearest, the two edges' k-points lie 0.24 Å⁻¹ apart. The least direct gap is 4.44 eV, at the zone-boundary point k = (0, 0, 0.5). Here k is in the reciprocal axes of the conventional cell.", "In PBE, G₀W₀'s two edge states lie 3.06 eV apart. With bare exact exchange in place of PBE's exchange and correlation they would lie 10.5 eV apart, so screening takes back 6.2 eV. The quasiparticles' weights Z are 0.76 at the top and 0.80 at the bottom.", "Convergence: 24 k-points, with the screening and the empty bands cut off at 100 eV, give an unconverged 4.15 eV. Extrapolating the mesh, from 16 and 24 points, changes that by −0.02 eV. Extrapolating the basis, by runs with harder PAW files and cutoffs of up to 260 eV on a coarser mesh, and by a remainder that is fitted to higher cutoffs in small cells, changes it by +0.23 eV. An edge lies between the mesh's points, where the correction is interpolated. The numerical error is about ±0.08 eV, mostly from the basis."], "on_the_method": {"caveats": ["An edge lies between the mesh's points, where the correction is interpolated. The numerical error is about ±0.08 eV, mostly from the basis."], "uncertainty_of_the_calculation": {"band gap": "0.08 eV"}}}, "run_times": {"this_calculation": ["G₀W₀@PBE quasiparticle energies with their ground state, 5 runs (10 atoms): from 25 s (4 k-points, 475 bands, 100 eV screening cutoff) to 5.0 min (24 k-points, 475 bands, 100 eV screening cutoff) on 4 vCPUs, summing to 13 min.", "G₀W₀@PBE quasiparticle energies with their ground state (10 atoms, 4 k-points, 1,826 bands, 260 eV screening cutoff): 2.6 min on 16 vCPUs (AMD EPYC).", "r²SCAN+rVV10 single point with band energies (10 atoms, 48 k-points, bands at 10 k-points): 8 s on 4 vCPUs (Intel Xeon).", "r²SCAN single point, 2 runs (10 atoms): 11 s (48 k-points) and 17 s (200 k-points) on 4 vCPUs.", "r²SCAN single point with band energies (10 atoms, 48 k-points, bands at 121 k-points): 5 s on 16 vCPUs (AMD EPYC).", "r²SCAN single point with band energies, 2 runs (10 atoms, 48 k-points): 6 s (bands at 1 k-point) and 9 s (bands at 41 k-points) on 4 vCPUs (Intel Xeon).", "r²SCAN+SOC single point with band energies (10 atoms, 48 k-points, with a search for the band edges over many further k-points): 8 s on 16 vCPUs (AMD EPYC).", "Together these used 1.7 vCPU-hours."]}}